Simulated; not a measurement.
{"formula": "Pd2Au3In", "space_group": "Fddd", "property": "plasma frequency and Fermi velocity", "method": {"name": "r²SCAN", "program": "The DFT code and BoltzTraP2 26.3.1", "known_error": "In our tests on 28 metals, its plasma frequencies missed the measured ones by 13% in the median and were mostly too high, most of all in the magnets Fe and FeSn, at 1.7 and 2.6 times the measured."}, "notes": ["BoltzTraP2 interpolated the bands from 3312 irreducible k-points. The sums over the Fermi surface are at 300 K, without spin–orbit coupling. The plasma frequency is Drude's, unscreened. All electrons are taken to have one mean free path λ, which isn't calculated. Correlations that make electrons heavier are left out."], "structure": {"origin_choice": 2, "cell": {"a": 5.819, "b": 8.067, "c": 17.35}, "sites": [["Pd", "16g", 0.125, 0.125, 0.4571], ["Au", "8a", 0.125, 0.125, 0.125], ["Au", "16g", 0.125, 0.125, 0.2907], ["In", "8b", 0.125, 0.125, 0.625]], "relaxed_in": "r²SCAN", "starting_structure": "a calculated one from the Alexandria database"}, "values": {"plasma_frequency_eV": 6.96, "rms_fermi_velocity_1e5_m_per_s": 10.4, "resistivity_times_mean_free_path_1e-16_ohm_m2": 10.8, "lowest_plasma_frequency_eV": 6.18, "highest_plasma_frequency_eV": 7.55, "resistivity_times_mean_free_path_along_best_axis_1e-16_ohm_m2": 9.27, "resistivity_times_mean_free_path_along_worst_axis_1e-16_ohm_m2": 13.2}, "ground_state": {"method": "r²SCAN", "program": "dft", "energy_above_hull_meV_per_atom": 44, "magnetic_order": "none"}, "notes_on_the_results": {"notes": ["The plasma frequency is 7.55 eV along b, 7.08 along c and 6.18 along a, with a root mean square of 6.96. On their own k-mesh, these sums have 0.29 states per eV and atom at the Fermi level.", "The resistivity times λ is 9.27 × 10⁻¹⁶ Ω m² along b, 10.7 along c and 13.2 along a, with a harmonic mean of 10.8."]}, "run_times": {"this_property": ["r²SCAN single point with band energies, 13 runs (12 atoms, 256 k-points): from 19 s (bands at 77 k-points) to 66 s (bands at 485 k-points) on 16 vCPUs, summing to 9.8 min.", "BoltzTraP2, band interpolation and Boltzmann transport, 4 runs (12 atoms): from 12 s (8 bands, 77 irreducible k-points) to 21 s (9 bands, 1,263 irreducible k-points) on 4 vCPUs (AMD EPYC), summing to 66 s.", "BoltzTraP2, band interpolation and Boltzmann transport (12 atoms, 8 bands, 3,312 irreducible k-points): 44 s on 32 vCPUs (AMD EPYC).", "Together these used 3.1 vCPU-hours."]}}